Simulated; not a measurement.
{"formula": "Ga4BiSb2Te", "space_group": "I-42m", "property": "Bader charges", "method": {"name": "r²SCAN+rVV10, with Bader's analysis of the density", "program": "our DFT code", "known_error": "In our tests on over 100 crystals, our DFT code's and VASP's mean charges of an element differed by 0.01 e in the median, and by about 0.3 e at most, in perchlorates, where our DFT code's match a calculation with all the electrons."}, "notes": ["A Bader charge is not an oxidation state: in a salt it's usually smaller, and in an alloy it also counts how the atoms share the space.", "Our own script averages the atoms' charges, and gives any maximum of the density on a bond between two like atoms of a non-metal or metalloid to those atoms.", "Electrons between the atoms, as in an electride, count as an atom's unless the density has a maximum there.", "The values leave out spin–orbit coupling."], "structure": {"cell": {"a": 6.255, "c": 12.529}, "sites": [["Ga", "8i", 0.2493, 0.2493, 0.1299], ["Bi", "2a", 0, 0, 0], ["Sb", "4d", 0, 0.5, 0.25], ["Te", "2b", 0, 0, 0.5]], "relaxed_in": "r²SCAN+rVV10", "starting_structure": "a calculated one from the Alexandria database"}, "values": {"mean_charges_e": {"Ga": 0.36, "Bi": -0.22, "Sb": -0.34, "Te": -0.53}, "mean_basin_volumes_Å3": {"Ga": 22.2, "Bi": 39.5, "Sb": 38.1, "Te": 40.8}}, "ground_state": {"method": "r²SCAN+rVV10", "program": "our DFT code", "energy_above_hull_meV_per_atom": 121, "magnetic_order": "none"}, "run_times": {"this_property": ["Our DFT code, r²SCAN+rVV10 single point with Bader charges (8 atoms, 392 k-points): 53 s on 4 vCPUs (Intel Xeon)."]}}